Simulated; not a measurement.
{"formula": "C16H10BrN4O3Re", "space_group": "P-1", "property": "electric field gradients and quadrupole couplings", "method": {"name": "r²SCAN+rVV10", "program": "dft", "known_error": "In our tests on 74 crystals, 83 quadrupole couplings of various elements lay typically 10% from the measured ones, and within 25% four times in five, though small ones can be far off."}, "notes": ["The gradients are for atoms at rest. Vzz is the tensor's principal value of largest size. A coupling is the size of eQVzz/h, for the isotope's tabulated quadrupole moment Q (Stone, IAEA, INDC(NDS)-0833, 2021). A site's number counts its element's sites in the structure's order. The gradients are calculated with harder PAW data than usual, which can change the gradients at elements other than Re by about a tenth.", "Spin–orbit coupling is left out, which can move the gradients at and beside Re. In our tests it moved some heavy elements' by next to nothing, and Bi's in Bi₂Se₃ by over half.", "Our tests had no ²H, and no ¹⁴N in a molecule. Where water or a CH₃, NH₃ or NH₄ group turns, a measured coupling is an average, and can be far smaller.", "The remaining notes are on the crystal's structure and ground state.", "In a crystal of molecules, the gap in r²SCAN+rVV10 was typically 35 to 45% narrower than by G₀W₀ in our tests.", "With spin–orbit coupling a gap in r²SCAN+rVV10 is usually too narrow, so it needn't be nearer the real one than the gap without."], "caution": "Some of these results are doubtful; see the notes after them.", "structure": {"cell": {"a": 6.647, "b": 10.792, "c": 12.223, "alpha": 68.39, "beta": 88.28, "gamma": 81.9}, "sites": [["Re", "2i", 0.0743, 0.2884, 0.2738], ["C", "2i", 0.0659, 0.6414, 0.8762], ["C", "2i", 0.077, 0.4672, 0.3126], ["C", "2i", 0.1018, 0.1108, 0.2672], ["C", "2i", 0.1059, 0.1998, 0.8998], ["C", "2i", 0.1038, 0.664, 0.3352], ["C", "2i", 0.1309, 0.3277, 0.8215], ["C", "2i", 0.2152, 0.5665, 0.4236], ["C", "2i", 0.2583, 0.1274, 0.9833], ["C", "2i", 0.2758, 0.0947, 0.5233], ["C", "2i", 0.2665, 0.3179, 0.485], ["C", "2i", 0.3049, 0.3842, 0.8253], ["C", "2i", 0.3182, 0.3286, 0.1914], ["C", "2i", 0.3715, 0.0665, 0.6305], ["C", "2i", 0.4123, 0.1751, 0.6571], ["C", "2i", 0.4326, 0.183, 0.9884], ["C", "2i", 0.4551, 0.3116, 0.91], ["O", "2i", 0.1222, 0.0031, 0.265], ["O", "2i", 0.1428, 0.6027, 0.9682], ["O", "2i", 0.4635, 0.3591, 0.1403], ["N", "2i", 0.0185, 0.6017, 0.2691], ["N", "2i", 0.1969, 0.4476, 0.4087], ["N", "2i", 0.2239, 0.2214, 0.4481], ["N", "2i", 0.3574, 0.302, 0.5844], ["H", "2i", 0.0322, 0.8416, 0.1038], ["H", "2i", 0.0725, 0.7708, 0.315], ["H", "2i", 0.2397, 0.0282, 0.0456], ["H", "2i", 0.2396, 0.0147, 0.497], ["H", "2i", 0.3, 0.5706, 0.4955], ["H", "2i", 0.3226, 0.4832, 0.7619], ["H", "2i", 0.4118, 0.963, 0.6894], ["H", "2i", 0.4116, 0.6437, 0.0843], ["H", "2i", 0.4888, 0.1619, 0.7387], ["H", "2i", 0.45, 0.8729, 0.9452], ["Br", "2i", 0.2594, 0.7522, 0.6017]], "relaxed_in": "r²SCAN+rVV10", "starting_structure": "a measured one from the Crystallography Open Database"}, "values": {"sites": {"Re": {"Vzz_1e21_V_per_m2": -29.6, "asymmetry": 0.53, "Vzz_axis": "towards a neighbouring C", "isotope": "187Re", "quadrupole_coupling_size_MHz": 1387, "highest_NQR_line_MHz": 396}, "C1": {"Vzz_1e21_V_per_m2": -7.46, "asymmetry": 0.01}, "C2": {"Vzz_1e21_V_per_m2": -4.66, "asymmetry": 0.43}, "C3": {"Vzz_1e21_V_per_m2": -7.36, "asymmetry": 0.05}, "C4": {"Vzz_1e21_V_per_m2": 3.02, "asymmetry": 0.28}, "C5": {"Vzz_1e21_V_per_m2": -3.21, "asymmetry": 0.24}, "C6": {"Vzz_1e21_V_per_m2": -3.57, "asymmetry": 0.16}, "C7": {"Vzz_1e21_V_per_m2": -3.52, "asymmetry": 0.09}, "C8": {"Vzz_1e21_V_per_m2": 3.56, "asymmetry": 0.14}, "C9": {"Vzz_1e21_V_per_m2": 4.55, "asymmetry": 0.71}, "C10": {"Vzz_1e21_V_per_m2": 2.24, "asymmetry": 0.96}, "C11": {"Vzz_1e21_V_per_m2": 3.59, "asymmetry": 0.24}, "C12": {"Vzz_1e21_V_per_m2": -7.16, "asymmetry": 0.06}, "C13": {"Vzz_1e21_V_per_m2": 3.39, "asymmetry": 0.04}, "C14": {"Vzz_1e21_V_per_m2": 4.55, "asymmetry": 0.47}, "C15": {"Vzz_1e21_V_per_m2": 3.55, "asymmetry": 0.17}, "C16": {"Vzz_1e21_V_per_m2": 3.97, "asymmetry": 0.02}, "O1": {"Vzz_1e21_V_per_m2": -0.56, "asymmetry": 0.35, "isotope": "17O", "quadrupole_coupling_size_MHz": 0.346, "highest_NQR_line_MHz": 0.101}, "O2": {"Vzz_1e21_V_per_m2": 0.41, "asymmetry": 0.42, "isotope": "17O", "quadrupole_coupling_size_MHz": 0.256, "highest_NQR_line_MHz": 0.074}, "O3": {"Vzz_1e21_V_per_m2": -0.71, "asymmetry": 0.8, "isotope": "17O", "quadrupole_coupling_size_MHz": 0.44, "highest_NQR_line_MHz": 0.12}, "N1": {"Vzz_1e21_V_per_m2": -4.72, "asymmetry": 0.16, "isotope": "14N", "quadrupole_coupling_size_MHz": 2.33, "highest_NQR_line_MHz": 1.84}, "N2": {"Vzz_1e21_V_per_m2": -4.7, "asymmetry": 0.25, "isotope": "14N", "quadrupole_coupling_size_MHz": 2.32, "highest_NQR_line_MHz": 1.89}, "N3": {"Vzz_1e21_V_per_m2": -4.97, "asymmetry": 0.19, "isotope": "14N", "quadrupole_coupling_size_MHz": 2.46, "highest_NQR_line_MHz": 1.96}, "N4": {"Vzz_1e21_V_per_m2": -9.13, "asymmetry": 0.14, "isotope": "14N", "quadrupole_coupling_size_MHz": 4.51, "highest_NQR_line_MHz": 3.54}, "H1": {"Vzz_1e21_V_per_m2": 2.81, "asymmetry": 0.08, "isotope": "2H", "quadrupole_coupling_size_MHz": 0.194, "highest_NQR_line_MHz": 0.15}, "H2": {"Vzz_1e21_V_per_m2": 2.8, "asymmetry": 0.09, "isotope": "2H", "quadrupole_coupling_size_MHz": 0.194, "highest_NQR_line_MHz": 0.15}, "H3": {"Vzz_1e21_V_per_m2": 2.83, "asymmetry": 0.07, "isotope": "2H", "quadrupole_coupling_size_MHz": 0.195, "highest_NQR_line_MHz": 0.15}, "H4": {"Vzz_1e21_V_per_m2": 2.59, "asymmetry": 0.05, "isotope": "2H", "quadrupole_coupling_size_MHz": 0.179, "highest_NQR_line_MHz": 0.137}, "H5": {"Vzz_1e21_V_per_m2": 2.8, "asymmetry": 0.08, "isotope": "2H", "quadrupole_coupling_size_MHz": 0.194, "highest_NQR_line_MHz": 0.149}, "H6": {"Vzz_1e21_V_per_m2": 2.67, "asymmetry": 0.07, "isotope": "2H", "quadrupole_coupling_size_MHz": 0.185, "highest_NQR_line_MHz": 0.142}, "H7": {"Vzz_1e21_V_per_m2": 2.76, "asymmetry": 0.05, "isotope": "2H", "quadrupole_coupling_size_MHz": 0.19, "highest_NQR_line_MHz": 0.145}, "H8": {"Vzz_1e21_V_per_m2": 2.74, "asymmetry": 0.06, "isotope": "2H", "quadrupole_coupling_size_MHz": 0.19, "highest_NQR_line_MHz": 0.145}, "H9": {"Vzz_1e21_V_per_m2": 2.67, "asymmetry": 0.06, "isotope": "2H", "quadrupole_coupling_size_MHz": 0.184, "highest_NQR_line_MHz": 0.141}, "H10": {"Vzz_1e21_V_per_m2": 2.8, "asymmetry": 0.06, "isotope": "2H", "quadrupole_coupling_size_MHz": 0.194, "highest_NQR_line_MHz": 0.148}, "Br": {"Vzz_1e21_V_per_m2": 29.4, "asymmetry": 0.15, "isotope": "79Br", "quadrupole_coupling_size_MHz": 220, "highest_NQR_line_MHz": 110}}}, "ground_state": {"method": "r²SCAN+rVV10", "program": "dft", "energy_above_hull_meV_per_atom": 251, "magnetic_order": "none"}, "notes_on_the_results": {"notes": ["By Löwdin's projections, Re's d orbitals hold 5.89 electrons, and dxy + dx²−y² − (dxz + dyz)/2 − dz² is −0.01, with z along the axis of Vzz. These counts move charge from anions to cations, so they compare only between sites with like neighbours, and to about 0.03 electron. A positive imbalance makes Vzz more positive, but uneven p orbitals, which aren't counted, often outweigh it.", "Where the asymmetry is near 1, Vzz's sign and axis say little.", "The remaining notes are on the crystal's structure and ground state.", "The ground state's band edges weren't searched for again with spin–orbit coupling, so its gap with that may be too wide."]}, "run_times": {"this_property": ["r²SCAN+rVV10 single point with electric field gradients (70 atoms, 60 k-points, 800 eV cutoff): 5.0 min on 16 vCPUs (Intel Xeon).", "r²SCAN+rVV10 single point (70 atoms, 60 k-points): 1.7 min on 16 vCPUs (Intel Xeon).", "Together these used 1.8 vCPU-hours."]}}